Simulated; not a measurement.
{"formula": "Y2Ru2Al", "space_group": "C2/c", "property": "electric field gradients and quadrupole couplings", "method": {"name": "r²SCAN", "program": "dft", "known_error": "In our tests on 74 crystals, 83 quadrupole couplings of various elements lay typically 10% from the measured ones, and within 25% four times in five, though small ones can be far off."}, "notes": ["The gradients are for atoms at rest. Vzz is the tensor's principal value of largest size. A coupling is the size of eQVzz/h, for the isotope's tabulated quadrupole moment Q (Stone, IAEA, INDC(NDS)-0833, 2021)."], "caution": "Some of these results are doubtful; see the notes after them.", "structure": {"cell": {"a": 9.961, "b": 5.504, "c": 7.648, "beta": 105.01}, "sites": [["Y", "8f", 0.1449, 0.1465, 0.1442], ["Ru", "8f", 0.1389, 0.3483, 0.5144], ["Al", "4e", 0, 0.611, 0.25]], "relaxed_in": "r²SCAN", "starting_structure": "a calculated one from the Alexandria database"}, "values": {"sites": {"Y": {"Vzz_1e21_V_per_m2": 7.08, "asymmetry": 0.91}, "Ru": {"Vzz_1e21_V_per_m2": -8.35, "asymmetry": 0.38, "isotope": "101Ru", "quadrupole_coupling_size_MHz": 92.9, "highest_NQR_line_MHz": 27.1}, "Al": {"Vzz_1e21_V_per_m2": -2.91, "asymmetry": 0.44, "Vzz_axis": "at 15° to its shortest bond (to Ru)", "isotope": "27Al", "quadrupole_coupling_size_MHz": 10.3, "highest_NQR_line_MHz": 2.99}}}, "ground_state": {"method": "r²SCAN", "program": "dft", "energy_above_hull_meV_per_atom": 6, "magnetic_order": "none"}, "notes_on_the_results": {"notes": ["By Löwdin's projections, Al's p orbital along the axis of Vzz holds 0.80 electrons, and the two across it 0.73 each on average. These counts move charge from anions to cations, so they compare only between sites with like neighbours, and to about 0.03 electron. In our tests an imbalance of under 0.2 electron followed the gradient poorly.", "At Y and Ru, a coarser mesh of k-points may change the gradient by up to a quarter, or by 0.04 × 10²¹ V/m² where it is small.", "Where the asymmetry is near 1, Vzz's sign and axis say little.", "The remaining notes are on the crystal's structure and ground state.", "The crystal lies 6 meV per atom above another structure of this formula, one from OQMD in space group Immm."]}, "run_times": {"this_property": ["r²SCAN single point with electric field gradients, 2 runs (10 atoms): 17 s (1,008 k-points) and 26 s (1,920 k-points) on 16 vCPUs (AMD EPYC).", "r²SCAN single point (10 atoms, 450 k-points): 13 s on 16 vCPUs (AMD EPYC).", "Together these used 15 vCPU-minutes."]}}